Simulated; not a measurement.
{"formula": "NaLaTiO4", "space_group": "P4/nmm", "property": "effective masses", "method": {"name": "r²SCAN without spin–orbit coupling or phonons, as the bare bands' conductivity masses, averaged over each edge's carriers at 300 K", "program": "The DFT code and BoltzTraP2 26.3.1", "known_error": "We have no test on bands as narrow as its holes', whose masses depend strongly on the functional, and whose real carriers often hop as small polarons, while in our tests the electrons' masses of 12 semiconductors were 8% off HSE06's."}, "notes": ["A carrier's mass is the harmonic mean over directions.", "The distance to the next band is the least at one k-point, among the states within 0.1 eV of the edge.", "Values are capped at 50 mₑ. A heavier mass is only rough, and the interpolation's noise can make it far too light.", "Coordinates of k are in the reciprocal axes of the conventional cell.", "The remaining notes are on the crystal's structure and ground state.", "In a wide-gap oxide of Ti, V, Nb, Ta, Mo or W, the gap in r²SCAN is typically 0 to 15% below the measured edge of absorption, by our tests."], "structure": {"origin_choice": 2, "cell": {"a": 3.756, "c": 13.123}, "sites": [["Na", "2c", 0.25, 0.25, 0.0832], ["La", "2c", 0.25, 0.25, 0.3898], ["Ti", "2c", 0.25, 0.25, 0.777], ["O", "2c", 0.25, 0.25, 0.5709], ["O", "2c", 0.25, 0.25, 0.9094], ["O", "4f", 0.75, 0.25, 0.2593]], "relaxed_in": "r²SCAN", "starting_structure": "a calculated one from the Materials Project"}, "values": {"electron_mass_mₑ": 0.93, "electron_masses_by_direction_mₑ": {"in the ab plane": 0.62, "along c": "over 50"}, "electron_density_of_states_mass_mₑ": 2.5, "effective_density_of_conduction_states_at_300_K_per_cm3": 9.9e+19, "conduction_bottom_at": "Γ", "distance_to_the_next_conduction_band_eV": 0.0, "hole_mass_mₑ": 6.7, "hole_masses_by_direction_mₑ": {"in the ab plane": 4.6, "along c": "over 50"}, "hole_density_of_states_mass_mₑ": 14, "effective_density_of_valence_states_at_300_K_per_cm3": 1.3e+21, "valence_top_at": "near k = (0.17, 0, 0)", "distance_to_the_next_valence_band_eV": 0.0}, "ground_state": {"method": "r²SCAN", "program": "dft", "energy_above_hull_meV_per_atom": 2, "magnetic_order": "none"}, "notes_on_the_results": {"notes": ["Electrons, whose edge lies at Γ: 0.62 mₑ in the ab plane and over 88000 along c, with a harmonic mean of 0.93. Their density-of-states mass, with all bands and valleys, is 2.49 mₑ. Two bands meet at the edge.", "Holes, whose edge lies at a point near k = (0.17, 0, 0): 4.59 mₑ in the ab plane and 78 along c, with a harmonic mean of 6.68. Their density-of-states mass, with all bands and valleys, is 13.9 mₑ. At the edge's own wavevector, the next band lies 0.48 eV lower. Among the states within 0.1 eV of the edge, that vertical distance falls to zero."]}, "run_times": {"this_property": ["r²SCAN single point with band energies, 2 runs (14 atoms, 50 k-points): 8 s (bands at 1 k-point) and 15 s (bands at 44 k-points) on 4 vCPUs (AMD EPYC).", "r²SCAN single point with band energies, 4 runs (14 atoms, 50 k-points): from 10 s (bands at 216 k-points) to 17 s (bands at 320 k-points) on 16 vCPUs (AMD EPYC), summing to 49 s.", "BoltzTraP2, band interpolation and Boltzmann transport (14 atoms, 7 bands, 468 irreducible k-points): 6 s on 4 vCPUs (AMD EPYC).", "Together these used 15 vCPU-minutes."]}}